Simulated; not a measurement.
{"formula": "MgMo2O7", "space_group": "P2_1/c", "property": "Seebeck coefficient against doping and temperature", "of": {"carriers": "electrons"}, "method": {"name": "Boltzmann equation at a constant relaxation time, on HSE06's bands with spin–orbit coupling, as our own script fitted them to its levels and r²SCAN's", "program": "The DFT code and BoltzTraP2 26.3.1", "known_error": "In our only tests with gaps over 1 eV in r²SCAN, on three oxides and TiCoSb, whose gaps reach 2.2 eV, it fell short of all 14 measured coefficients, typically by a third. Our checks add no k-points between the lines that a note describes, so a value can occasionally be off by several times what they show, above all where many bands cross near an edge, as in a supercell."}, "notes": ["Each mass is that of one parabolic band with as many electrons and the same conductivity or Seebeck coefficient.", "The values without an axis are for grains of all orientations side by side. In so low a symmetry the axes are the conductivity's principal ones, which are found anew at each doping and temperature.", "While one sign of carrier conducts, the coefficient depends on how the relaxation time changes with energy, and not on its length. The second set of values has scattering in proportion to the density of states, which in doped crystals missed measurements by more, nearly always falling short, and sometimes had the wrong sign.", "Doping only moves the Fermi level in the static crystal's bands, which is crude at 10²¹ per cm³. Phonon drag and polarons are left out, and whether the crystal can be so doped or so heated isn't calculated.", "The remaining notes are on the crystal's structure and ground state.", "In a wide-gap oxide of Ti, V, Nb, Ta, Mo or W, the gap in r²SCAN is typically 0 to 15% below the measured edge of absorption, by our tests."], "caution": "Some of these results are doubtful; see the notes after them.", "structure": {"cell": {"a": 8.139, "b": 5.708, "c": 15.038, "beta": 114.98}, "sites": [["Mg", "4e", 0.0145, 0.1271, 0.41], ["Mo", "4e", 0.2469, 0.626, 0.3633], ["Mo", "4e", 0.2914, 0.1341, 0.1276], ["O", "4e", 0.1102, 0.6133, 0.2388], ["O", "4e", 0.1392, 0.1341, 0.5651], ["O", "4e", 0.1767, 0.6301, 0.5966], ["O", "4e", 0.1945, 0.1088, 0.9216], ["O", "4e", 0.1975, 0.6194, 0.909], ["O", "4e", 0.3533, 0.1754, 0.2495], ["O", "4e", 0.4929, 0.6273, 0.3907]], "relaxed_in": "r²SCAN", "starting_structure": "a measured one from the Crystallography Open Database"}, "values": {"net_doping_per_cm3": [1e+18, 1e+19, 1e+20, 1e+21], "seebeck_coefficient_microvolt_per_K": {"300 K": [-695, -496, -300, -116], "600 K": [-761, -563, -365, -169], "900 K": [-793, -594, -396, -197]}, "seebeck_coefficient_with_scattering_by_density_of_states_microvolt_per_K": {"300 K": [-653, -455, -261, -96], "600 K": [-731, -532, -335, -142], "900 K": [-765, -567, -368, -170]}, "seebeck_coefficient_by_axis_microvolt_per_K": {"best conducting": {"300 K": [-706, -508, -311, -124], "600 K": [-767, -568, -370, -172], "900 K": [-794, -596, -397, -197]}, "second": {"300 K": [-646, -448, -250, -87], "600 K": [-737, -538, -340, -147], "900 K": [null, null, null, -217]}, "third": {"300 K": [-670, -472, -275, -65], "600 K": [-737, -539, -342, -164], "900 K": [null, null, null, -180]}}, "conductivity_over_relaxation_time_1e18_per_ohm_m_s": {"300 K": [0.009, 0.09, 0.89, 7.8], "600 K": [0.0071, 0.07, 0.7, 6.4], "900 K": [0.0055, 0.055, 0.55, 5.0]}, "conductivity_over_relaxation_time_by_axis_1e18_per_ohm_m_s": {"best conducting": {"300 K": [0.021, 0.21, 2.0, 19], "600 K": [0.017, 0.17, 1.7, 16], "900 K": [0.014, 0.14, 1.4, 13]}, "second": {"300 K": [0.0033, 0.033, 0.31, 2.2], "600 K": [0.002, 0.02, 0.2, 1.6], "900 K": [0.0014, 0.014, 0.14, 1.2]}, "third": {"300 K": [0.0031, 0.031, 0.3, 1.8], "600 K": [0.0019, 0.019, 0.18, 1.4], "900 K": [0.0014, 0.014, 0.14, 1.2]}}, "fermi_level_above_the_conduction_band_bottom_eV": {"300 K": [-0.15, -0.09, -0.03, 0.06], "600 K": [-0.35, -0.23, -0.11, 0.03], "900 K": [-0.58, -0.4, -0.22, -0.02]}, "conductivity_mass_in_electron_masses": {"300 K": [3.1, 3.1, 3.2, 3.6], "600 K": [4.0, 4.0, 4.0, 4.4], "900 K": [5.1, 5.1, 5.2, 5.6]}, "seebeck_mass_in_electron_masses": {"300 K": [4.8, 4.8, 4.7, 4.3], "600 K": [4.0, 4.0, 4.0, 3.7], "900 K": [3.4, 3.4, 3.4, 3.1]}, "highest_power_factor_over_relaxation_time_1e10_W_per_m_K2_s": {"300 K": 12, "600 K": 18, "900 K": 20}, "doping_at_that_power_factor_per_cm3": {"300 K": 5e+20, "600 K": 9e+20, "900 K": 1e+21}, "seebeck_coefficient_at_that_power_factor_microvolt_per_K": {"300 K": -168, "600 K": -182, "900 K": -197}, "gap_of_these_bands_eV": 5.1}, "ground_state": {"method": "r²SCAN", "program": "dft", "energy_above_hull_meV_per_atom": 6, "magnetic_order": "none"}, "notes_on_the_results": {"notes": ["The bands are r²SCAN's, corrected by a fit to HSE06's own levels at 34 k-points. Near the edges the fit misses a point that is left out of it by about 4 meV, on average.", "The bands have a gap of 5.10 eV, against a gap of 4.05 eV in r²SCAN with spin–orbit coupling.", "The sums count the calculated bands' states within 1.2 eV of the band edges, with BoltzTraP2's limit on the Fermi function's argument (fd._FD_XMAX) set to 60. For the second set, our script finds the mean squared velocity at each energy in bins of 0.005 meV, on up to eight randomly shifted k-meshes.", "BoltzTraP2 interpolated the bands from 819 k-points that symmetry leaves distinct, and misses further points near the edges by about 1 meV. The crystal's lattice planes lie up to 13.6 Å apart, so each k-point near a band edge was put on a line of 16 across the zone, at right angles to those planes. As a check, the sums were repeated with lines of half as many, and with a Fourier series that is smoother from one line to the next, each time with other random shifts. That changes the given tables of Seebeck coefficients and conductivities by 3% or less, with a coefficient's size taken as at least 86 μV/K and at most 500. Any that it changes by over 5%, or doesn't give, is null, as is an axis's coefficient wherever its conductivity is. So is any mass or power factor that rests on one, or itself changes by over 10%, or whose best doping isn't settled.", "The highest power factor is sought among the dopings of 10¹⁷ to 10²¹ per cm³ that give the coefficient the carriers' own sign, and leave the Fermi level within 0.5 eV of the gap. At 900 K it is still rising at one of those limits."]}, "run_times": {"this_property": ["r²SCAN+SOC single point with band energies, 21 runs (40 atoms, 18 k-points): from 34 s (bands at 4 k-points) to 5.3 min (bands at 45 k-points) on 16 vCPUs, summing to 61 min.", "Gaussian-process model of a hybrid's correction to the bands, 3 runs: 1 to 2 s each on 4 vCPUs, summing to 5 s.", "HSE06+SOC single point with band energies, 4 runs (40 atoms, 9 k-points, bands at 6 k-points, light settings): 7.5 to 8.1 min each on 8 vCPUs (AMD EPYC), summing to 31 min.", "HSE06+SOC single point with band energies (40 atoms, 9 k-points, bands at 6 k-points, light settings): 7.5 min on 8 vCPUs (AMD EPYC).", "r²SCAN+SOC single point with band energies (40 atoms, 18 k-points, bands at 8 k-points): 36 s on 16 vCPUs (AMD EPYC).", "BoltzTraP2, band interpolation and Boltzmann transport, 3 runs (40 atoms, 50 bands): from 27 s (415 irreducible k-points) to 58 s (819 irreducible k-points) on 4 vCPUs (Intel Xeon), summing to 2.1 min.", "Together these used 22 vCPU-hours."]}}